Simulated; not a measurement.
{"formula": "NbVNi14", "space_group": "P4/mmm", "property": "plasma frequency and Fermi velocity", "method": {"name": "r²SCAN", "program": "The DFT code and BoltzTraP2 26.3.1", "known_error": "In our tests on 28 metals, its plasma frequencies missed the measured ones by 13% in the median and were mostly too high, most of all in the magnets Fe and FeSn, at 1.7 and 2.6 times the measured."}, "notes": ["BoltzTraP2 interpolated the bands from 3481 irreducible k-points. The sums over the Fermi surface are at 300 K, without spin–orbit coupling. The plasma frequency is Drude's, unscreened. All electrons are taken to have one mean free path λ, which isn't calculated. Correlations that make electrons heavier are left out.", "These are the figures of the magnetic order that is given, and can change much with that order.", "The remaining notes are on the crystal's structure and ground state.", "r²SCAN can give a metal moments that are too large, or that the real one lacks, and can choose the wrong order."], "values": {"plasma_frequency_eV": 2.64, "rms_fermi_velocity_1e5_m_per_s": 1.89, "resistivity_times_mean_free_path_1e-16_ohm_m2": 17.7, "lowest_plasma_frequency_eV": 2.06, "highest_plasma_frequency_eV": 2.89, "resistivity_times_mean_free_path_along_best_axis_1e-16_ohm_m2": 15.5, "resistivity_times_mean_free_path_along_worst_axis_1e-16_ohm_m2": 24.8, "spin_polarisation_of_current_percent": 17}, "structure": {"cell": {"a": 5.014, "c": 7.008}, "sites": [["Nb", "1a", 0, 0, 0], ["V", "1c", 0.5, 0.5, 0], ["Ni", "1b", 0, 0, 0.5], ["Ni", "1d", 0.5, 0.5, 0.5], ["Ni", "2e", 0, 0.5, 0.5], ["Ni", "2f", 0, 0.5, 0], ["Ni", "8r", 0.2538, 0.2538, 0.2544]], "relaxed_in": "r²SCAN", "starting_structure": "a calculated one from the Alexandria database"}, "ground_state": {"method": "r²SCAN", "program": "dft", "energy_above_hull_meV_per_atom": 34, "magnetic_order": "ferrimagnetic"}, "notes_on_the_results": {"notes": ["The plasma frequency is 2.89 eV in the ab plane and 2.06 along c, with a root mean square of 2.64.", "The resistivity times λ is 15.5 × 10⁻¹⁶ Ω m² in the ab plane and 24.8 along c, with a harmonic mean of 17.7.", "The mean plasma frequency is 2.02 eV for the majority spin and 1.70 eV for the minority spin, which add in squares. In these sums the two spins have 0.08 and 0.75 states per eV and atom, with root-mean-square velocities of 4.63 and 1.28 × 10⁵ m/s. With one relaxation time, the current's spin polarisation is 17%, in favour of the majority spin."]}, "run_times": {"this_property": ["r²SCAN single point with band energies, 30 runs (16 atoms, 1,210 k-points, spin-polarised): from 62 s (bands at 160 k-points) to 4.1 min (bands at 268 k-points) on 16 vCPUs, summing to 90 min.", "BoltzTraP2, band interpolation and Boltzmann transport, 4 runs (16 atoms, 23 bands): from 5 s (84 irreducible k-points) to 15 s (1,330 irreducible k-points) on 4 vCPUs (AMD EPYC), summing to 32 s.", "BoltzTraP2, band interpolation and Boltzmann transport (16 atoms, 23 bands, 3,481 irreducible k-points): 54 s on 32 vCPUs (AMD EPYC).", "Together these used 25 vCPU-hours."]}}